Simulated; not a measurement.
{"formula": "InSn4Te5", "space_group": "R-3m", "property": "Mössbauer parameters", "of": {"nucleus": "119Sn"}, "method": {"name": "r²SCAN+rVV10", "program": "dft", "known_error": "In our tests its isomer shifts missed 27 measured ones by 0.12 mm/s on average, and its splittings were typically a quarter off, and too large for tin(II)."}, "notes": ["The parameters are for atoms at rest. Velocities are for the γ ray of 23.87 keV. The splitting has the sign of eQVzz, for the excited level's tabulated quadrupole moment Q of −132 mb (Stone, IAEA, INDC(NDS)-0833, 2021). A site's number counts its element's sites in the structure's order.", "The isomer shift is against CaSnO₃ or SnO₂, from the density at the nucleus by a straight line that is fitted to the measured shifts of 27 sites. How well it ranks similar crystals hasn't been tested.", "Spin–orbit coupling is left out, which can move the gradients at and beside In, Sn and Te. In our tests it moved some heavy elements' by next to nothing, and Bi's in Bi₂Se₃ by over half."], "caution": "Some of these results are doubtful; see the notes after them.", "values": {"sites": {"Sn1": {"isomer_shift_mm_per_s": 3.41, "quadrupole_splitting_mm_per_s": null}, "Sn2": {"isomer_shift_mm_per_s": 3.39, "quadrupole_splitting_mm_per_s": 0.03, "Vzz_1e21_V_per_m2": -0.33, "asymmetry": 0, "Vzz_axis": "along c"}}, "mean_isomer_shift_mm_per_s": 3.4}, "structure": {"cell": {"a": 4.444, "c": 54.664}, "sites": [["In", "3a", 0, 0, 0], ["Sn", "6c", 0, 0, 0.2003], ["Sn", "6c", 0, 0, 0.3991], ["Te", "3b", 0, 0, 0.5], ["Te", "6c", 0, 0, 0.0999], ["Te", "6c", 0, 0, 0.3002]], "relaxed_in": "r²SCAN+rVV10", "starting_structure": "a calculated one from the Alexandria database"}, "ground_state": {"method": "r²SCAN+rVV10", "program": "dft", "energy_above_hull_meV_per_atom": 17, "magnetic_order": "none"}, "notes_on_the_results": {"notes": ["At Sn1 the calculation gives a quadrupole splitting of 0.00 mm/s, from Vzz = −0.060 along c and η = 0 (a coarser mesh of k-points changes it by 0.01 mm/s), with Vzz in 10²¹ V/m². The mesh changes the quadrupole splitting by more than its size, so it isn't given as a value.", "By Löwdin's projections, Sn1's valence shell holds 1.86 s and 2.00 p electrons, of which the p orbital along the axis of Vzz holds 0.67 electrons, and the two across it 0.66 each on average; Sn2's valence shell holds 1.86 s and 2.00 p electrons, of which the p orbital along the axis of Vzz holds 0.67 electrons, and the two across it 0.67 each on average. These counts move charge from anions to cations, so they compare only between sites with like neighbours, and to about 0.03 electron. In our tests an imbalance of under 0.2 electron followed the gradient poorly. In a few test crystals an s electron was worth about +3.6 mm/s of shift, and a p electron −0.4."]}, "run_times": {"this_property": ["r²SCAN+rVV10 single point with electric field gradients, 2 runs (10 atoms): 13 s (675 k-points) and 24 s (1,568 k-points) on 16 vCPUs (AMD EPYC).", "r²SCAN+rVV10 single point (10 atoms, 361 k-points): 16 s on 16 vCPUs (AMD EPYC).", "Together these used 14 vCPU-minutes."]}}